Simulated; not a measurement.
{"material": "A free film of cubic (fluorite, Fm-3m) CeO2 with (110) faces, 8 layers of cations thick, at its crystal's own lattice, with 2 × (HF taken up) on each face of the cell", "series": ["A free film of cubic (fluorite, Fm-3m) CeO2 with (110) faces, 8 layers of cations thick, at its crystal's own lattice, with both faces ended alike. What changes is the ending.", "A free film of cubic (fluorite, Fm-3m) CeO2 with (110) faces, 8 layers of cations thick, at its crystal's own lattice, with n × (HF taken up) on each face of the cell. What changes is the number n."], "method": "Plane-wave PAW DFT in VASP 6.6.1, with static nuclei and a 600 eV cutoff, on a neutral periodic film of Ce16O32F4H4 with 14 Å of vacuum and a dipole correction. It was cut from the crystal's r²SCAN+rVV10 structure (indexed on a cell of 5.427, 5.427 and 5.427 Å at 90.0°, 90.0° and 90.0°), with a face of 5.427 × 7.675 Å at 90.0°. Energies are on a 2×1 k-mesh that is shifted off Γ. Levels are on a 2×2 one with Γ, which can miss a band's edge, and so are HSE06's energies, as differences from r²SCAN+rVV10's. One-shot HSE06 is HSE06's energy and levels on r²SCAN+rVV10's orbitals, without self-consistency. There is no vibrational energy, substrate or electrode. The learned potential PET-MAD, with an electrostatic term of ours, relaxed 483 arrangements of a face on 1 cut of the crystal, with the inside held, and then 48 whole films. It also relaxed 1 start made from the forms that like films take at another thickness or strain, in a smaller cell or in a like compound. With steps from PET-MAD, r²SCAN+rVV10 relaxed 4 structures, and this is the lowest that keeps the phase. The others ended +0.01, +0.06 and +0.11 eV from it. No larger cell was searched, and no other phase unless this film or a like one fell into it. Every atom was free, with no symmetry. The other functionals' values are single points on that structure and on its crystal's. By our own marks, a film keeps its phase if at most a twentieth of its middle layers' bonds break, as few are new, and as vectors they lie within 0.35 Å of the crystal's on average. A bond that moves by over 1.2 Å counts as broken.", "known_errors": ["We have no measured energy for this sort of ending.", "The crystals' ionisation energies in HSE06, one-shot or self-consistent, against 9 from photoemission on oxides and GaN: 7% off on average (our mark is 10%), and 3 are too large in size; the changes between them are 71% off (mark 50%), and 24 of 27 go the right way. This missed our marks.", "A search with twice the effort, from another seed, found a lower form, by over 0.02 J/m², in 3 of 34 films with an ending or moved ions that keep their phase. The largest gain was 0.09 J/m², or 8% of their mean surface energy.", "The records give the forms so found, but a film with no such start may have missed as much.", "With hydrogen on the faces, the levels depend on which of several nearly tied arrangements is lowest. In 33 of our first 94 watered films with several forms, those within 0.1 eV of each other differed by over 0.5 eV in the vacuum's step, and by up to 1.9 eV, or 30% of an ionisation energy.", "In PBEsol, Quantum ESPRESSO's energies for each area differ from VASP's by 1.1% on average, in 82 of our bare films.", "On average over the 20 of our bare CeO2 films that had both, one-shot HSE06 differs from self-consistent HSE06 by 1.1% in the energy for each area, -0.05 eV (-0.7%) in the ionisation energy and +1.02 eV (+32.1%) in the gap."], "thickness_at_the_crystal's_density_nm": 1.53, "r²SCAN+rVV10_phase": "Of the 96 bonds that its middle has as cut, it has broken 0, and it has made 0 new. As vectors they lie 0.06 Å from the crystal's. The coordination there is 8.0. So it keeps its phase.", "energies": {"about": "The film's energy over that of its crystal and the gases, for the area of its two faces, so it's their mean. The cell takes up 4 HF, as free molecules at 0 K.", "surface_energy_J_per_m2": {"r²SCAN+rVV10": 0.109, "r²SCAN": -0.056, "PBEsol": -0.021, "LDA": 0.003, "one-shot HSE06": -0.103}, "the_compound's_usual_phase": "cubic (fluorite, Fm-3m)", "the_film's_energy_over_that_phase's_crystal_and_the_gases_meV_per_cation": {"r²SCAN+rVV10": 35.5, "r²SCAN": -18.3, "PBEsol": -6.8, "LDA": 1.0, "one-shot HSE06": -33.5}, "coverage": "4.80 × (HF taken up) per nm²", "energy_of_the_change_from_the_bare_film_eV": {"for": "each (HF taken up)", "r²SCAN+rVV10": -1.723, "r²SCAN": -1.655, "PBEsol": -1.527, "LDA": -1.739, "one-shot HSE06": -1.645, "methods_agree_on_the_sign": "yes"}}, "r²SCAN+rVV10_stress": {"about": "The film's stress beyond its crystal's, as the mean of its two faces. It's positive where a face would shrink, and x is along the cell's first axis.", "surface_stress_N_per_m": {"xx": -0.67, "yy": 1.28, "xy": 0.04}}, "levels_eV": {"the_top's_vacuum_over_the_bottom's": {"r²SCAN+rVV10": 1.89, "r²SCAN": 1.9, "PBEsol": 1.79, "LDA": 1.79}, "about_the_edges": "Against the vacuum beside each face. The film's own edges are its last filled and first empty levels, wherever in the film they lie. The crystal's edges are those of the bulk, placed by the mean potential at the middle layers' cations, so they leave out surface states and confinement.", "the_film's_own_edges": {"r²SCAN+rVV10": {"top": {"ionisation_energy": 8.57, "electron_affinity": 6.5}, "bottom": {"ionisation_energy": 6.68, "electron_affinity": 4.6}, "gap": 2.08}, "one-shot HSE06": {"top": {"ionisation_energy": 9.13, "electron_affinity": 4.77}, "bottom": {"ionisation_energy": 7.23, "electron_affinity": 2.87}, "gap": 4.36}}, "the_crystal's_edges": {"r²SCAN+rVV10": {"top": {"ionisation_energy": 8.69, "electron_affinity": 6.51}, "bottom": {"ionisation_energy": 6.8, "electron_affinity": 4.62}, "gap": 2.18}, "one-shot HSE06": {"top": {"ionisation_energy": 9.22, "electron_affinity": 4.79}, "bottom": {"ionisation_energy": 7.33, "electron_affinity": 2.89}, "gap": 4.44}}, "change_in_the_crystal's_ionisation_energy_from_the_bare_film_as_the_faces'_mean": {"r²SCAN+rVV10": 2.24, "one-shot HSE06": 2.23, "methods_agree_on_the_sign": "yes"}}, "r²SCAN+rVV10_structure": {"about": "Coordinations are Hoppe's effective ones, with their weighted bond lengths. An anion's charge is Bader's, with its hydrogens'. A face's anions are those down to 1.2 Å under its outer layer of cations.", "space_group_within_0.05_A": "P1", "its_cut_leaves_two_like_faces": true, "the_crystal": {"coordination": 8.0, "bond_A": 2.35, "bader_charge_e": 2.38, "anions": ["8 O on 4 cations at 2.35 Å, -1.19 e"]}, "layers_of_cations_from_the_top": {"coordination": [6.2, 7.8, 8.0, 8.0, 8.0, 8.0, 7.9, 6.5], "bond_A": [2.258, 2.345, 2.352, 2.348, 2.35, 2.35, 2.343, 2.288], "bader_charge_e": [2.43, 2.39, 2.39, 2.38, 2.38, 2.39, 2.4, 2.41]}, "spacings_between_them_A": [1.903, 1.929, 1.916, 1.927, 1.902, 1.966, 1.809], "their_changes_from_the_crystal's_percent": [-0.8, 0.5, -0.1, 0.4, -0.9, 2.5, -5.7], "each_face's_anions_and_any_foreign_ones_inside": {"top": ["2 F on 1 cation at 2.05 Å, -0.65 e", "2 O on 3 cations at 2.26 Å, -1.15 e", "2 OH on 3 cations at 2.47 Å, -0.64 e"], "bottom": ["1 F on 1 cation at 2.17 Å, -0.73 e", "1 F on 3 cations at 2.47 Å, -0.77 e", "3 O on 3 cations at 2.27 Å, -1.13 e", "1 OH2 on 1 cation at 2.53 Å, +0.03 e"]}, "cell_A": [[5.427, 0.0, 0.0], [0.0, 7.675, 0.0], [0.0, 0.0, 32.5]], "fractional_positions": {"F": "0.5125 0.7520 0.7842; 0.5154 0.2498 0.7842; 0.7361 0.2478 0.3058; 0.0101 0.4380 0.2448", "H": "0.8759 0.0004 0.7527; 0.1114 0.5003 0.7522; 0.0152 0.2272 0.2379; 0.9062 0.0632 0.2158", "O": "0.2154 0.5002 0.7281; 0.7802 0.0004 0.7276; 0.2843 0.0007 0.7157; 0.7110 0.5007 0.7153; 0.2467 0.7367 0.6626; 0.7488 0.2365 0.6626; 0.2467 0.2642 0.6625; 0.7488 0.7645 0.6625; 0.2526 0.9999 0.6046; 0.7435 0.5001 0.6046; 0.2444 0.5009 0.6018; 0.7517 0.0009 0.6018; 0.2481 0.2472 0.5445; 0.7472 0.7472 0.5444; 0.7476 0.2535 0.5440; 0.2476 0.7534 0.5440; 0.2488 0.4984 0.4856; 0.7483 0.9987 0.4854; 0.2482 0.0021 0.4849; 0.7491 0.5021 0.4846; 0.2478 0.7487 0.4272; 0.7437 0.2501 0.4265; 0.2443 0.2514 0.4257; 0.7497 0.7507 0.4249; 0.2577 0.9932 0.3686; 0.2581 0.5063 0.3676; 0.7576 0.0080 0.3661; 0.7562 0.4931 0.3655; 0.2201 0.2457 0.3145; 0.7798 0.7542 0.3097; 0.2546 0.7533 0.3087; 0.0150 0.0976 0.2376", "Ce": "0.4983 0.2504 0.7211; 0.4981 0.7506 0.7211; 0.0116 0.0004 0.6626; 0.9843 0.5005 0.6625; 0.4978 0.2504 0.6033; 0.4980 0.7504 0.6032; 0.9966 0.0002 0.5443; 0.9992 0.5005 0.5442; 0.4985 0.2506 0.4851; 0.4970 0.7500 0.4848; 0.9991 0.9995 0.4267; 0.9988 0.5011 0.4262; 0.4914 0.2506 0.3670; 0.5090 0.7498 0.3649; 0.0153 0.9909 0.3113; 0.0146 0.5098 0.3093"}}, "run_times": ["a crystal's r²SCAN+rVV10 relaxation in VASP, with steps from PET-MAD (12 atoms): 352 s on 16 vCPUs (AMD EPYC).", "a search of the faces with the learned potential PET-MAD, 5 runs (48 to 56 atoms): 257 to 490 s each on 16 vCPUs (AMD EPYC, Intel Xeon).", "a film's r²SCAN+rVV10 relaxation in VASP, with steps from PET-MAD, 7 runs (48 to 56 atoms): 707 to 2,402 s each on 16 vCPUs (AMD EPYC, Intel Xeon).", "relaxations with the learned potential PET-MAD, 3 runs (48 to 56 atoms): 30 to 60 s each on 8 vCPUs (AMD EPYC).", "a film's single points in VASP, in r²SCAN+rVV10, r²SCAN, PBEsol and the LDA, with Bader's charges by critic2, 2 runs (48 to 56 atoms): 1,208 to 1,489 s each on 16 vCPUs (AMD EPYC).", "a film's one-shot HSE06 single point in VASP, after one in r²SCAN+rVV10, 2 runs (48 to 56 atoms): 987 to 1,118 s each on 16 vCPUs (AMD EPYC, Intel Xeon).", "a crystal's single points in VASP, in r²SCAN+rVV10, r²SCAN, PBEsol and the LDA, with Bader's charges by critic2 (12 atoms): 156 s on 8 vCPUs (AMD EPYC).", "a crystal's one-shot HSE06 single point in VASP, after one in r²SCAN+rVV10, 2 runs (12 atoms): 147 to 158 s each on 8 vCPUs (AMD EPYC).", "a crystal's single points in VASP, in r²SCAN+rVV10, r²SCAN, PBEsol and the LDA, with Bader's charges by critic2 (12 atoms): 230 s on 16 vCPUs (AMD EPYC).", "a film's HSE06 single point in VASP, after one in r²SCAN+rVV10 (48 atoms): 6,214 s on 32 vCPUs (Intel Xeon).", "a crystal's HSE06 single point in VASP, after one in r²SCAN+rVV10 (12 atoms): 1,293 s on 16 vCPUs (AMD EPYC).", "a molecule's r²SCAN+rVV10 relaxation in VASP, and its single points in the other functionals (2 atoms): 496 s on 16 vCPUs (AMD EPYC)."]}